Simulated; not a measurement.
{"formula": "CuZn", "space_group": "Pm-3m", "property": "core-level shift in X-ray photoemission", "of": {"line": "Cu 2p", "reference": "copper, in space group 225"}, "method": {"name": "r²SCAN without spin–orbit coupling, with a core electron lifted to the Fermi level on one atom in a supercell of 32 atoms, and the valence electrons relaxed (ΔSCF). Our own script subtracts the reference crystal's result", "program": "VASP 6.6.1", "known_error": "In our tests on 43 lines of metals it missed the measured shifts by 0.3 eV on average, and Pd's and Pt's in intermetallics were about 0.6 too high."}, "notes": ["A positive shift is a higher binding energy than the reference's. The initial-state part is from the level's depth in the ground state, and the screening part is positive where the hole is screened less well than in the reference. Satellites, vibrations and surfaces are left out.", "The level's depth is from the crystal's own cell, and the screening part from two runs of the supercell with the same settings, with the hole and without. There the hole's atom is a species of its own, and the others may have softer PAW files.", "The reference was calculated at its measured structure."], "caution": "The crystal's structure or ground state is in some doubt; see the notes after the results.", "structure": {"cell": {"a": 2.919}, "sites": [["Cu", "1a", 0, 0, 0], ["Zn", "1b", 0.5, 0.5, 0.5]], "relaxed_in": "r²SCAN", "starting_structure": "a measured one from the Crystallography Open Database"}, "values": {"binding_energy_from_the_fermi_level_eV": 933.37, "binding_energy_shift_eV": 0.67, "initial_state_part_eV": 0.46, "screening_part_eV": 0.2, "counted_from": "the Fermi level", "reference_counted_from": "the Fermi level"}, "ground_state": {"method": "r²SCAN", "program": "our DFT code", "energy_above_hull_meV_per_atom": 2, "magnetic_order": "none"}, "notes_on_the_results": {"notes": ["The remaining notes are on the crystal's structure and ground state.", "Learned potentials relaxed some other structures of this formula and put them higher, and DFT didn't calculate them, so one may still be lower."]}, "run_times": {"this_property": ["VASP, r²SCAN ground state with its core levels, 2 runs: 18 s (1 atom, 26×26×26 k-mesh) and 27 s (2 atoms, 8,788 k-points) on 16 vCPUs (AMD EPYC).", "VASP, r²SCAN ΔSCF core-level binding energy from a ground state and a core-hole run, 2 runs (4×4×4 k-mesh): 3.9 min (27 atoms) and 4.6 min (32 atoms) on 16 vCPUs (AMD EPYC).", "Together these used 2.5 vCPU-hours.", "Its runs, timed or not, include those on its reference."]}}